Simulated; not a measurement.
{"step": "CH2CH* + O* → CH2C* + OH*", "face": "Ru(10-15)", "about": "Part of a network of reactions for the thermal atomic layer deposition of Ru on itself. The slab was cut from the crystal at rev-vdW-DF2's lattice (a = 2.711, c = 4.276 Å), and is 7.2 Å thick, with its lowest 50% of atoms held. It has narrow (0001) terraces, between steps of both close-packed sorts. In rev-vdW-DF2's tests of this slab with Cl, CO and an adatom, a finer k-mesh than the energies' moved an energy of adsorption by up to 0.01 eV (0.6%), a wider cell (where the site was the same) by 0.01 eV (0.6%), and more held layers by 0.13 eV (7.0%), where the percentages are of those energies' mean size.", "method": "Plane-wave PAW DFT in our DFT code. rev-vdW-DF2 made the structures and vibrations, from starts that learned potentials proposed, and r²SCAN+rVV10, optB88-vdW and RPBE are single points on those structures. optB88-vdW is close kin to rev-vdW-DF2, so their agreement shows little, and RPBE has no dispersion, so it binds large fragments too weakly. A star marks what is adsorbed. Each fragment is alone in its cell on a clean face, where a film that grows is crowded and rough. Energies are electronic, with no zero-point energy unless they say so. The slab is Ru80, with its lowest 40 atoms held, in a cell of 1.35 nm² by 22.5 Å, with a dipole correction. Its k-mesh is 2×2 shifted for structures and 3×3 for energies, which are extrapolated from a Gaussian smearing of 0.2 eV. Each energy had a search for lower electronic states. rev-vdW-DF2's also tested for a magnet, and the other methods have spin only where it found one. Wavenumbers are with the slab held still, so by the reduced mass the stretch of a bond to one of its atoms is too low, by up to about half where that atom is much the lighter. Reactants and products are each at their lowest found, and apart, from runs that aren't among those timed here. Atoms count as bonded within 1.22 times the sum of their covalent radii plus 0.1 Å, and hollows of different stacking aren't told apart.", "search": "The learned potential PET-MAD began 18 scans and 40 guesses with the bonds half made, and refined the lowest, which it also tried at 24 other places. Another learned potential climbed from 32 copies of the lowest tops. DFT tried 3 of the lowest paths, and a lower one may exist. Moves between sites and conformers are taken to be faster than the step. One calculator jumped between all these structures, which is the likely cause of any warning on its trajectory's energy.", "known_errors": ["Against 15 barriers of small molecules on Ru, Rh, Ir and NiAl, derived from measurements (three are those of functionals that match molecular beams, one of them RPBE), the mean absolute error was 0.41 eV (46% of the mean size) in rev-vdW-DF2, 0.50 (55%) in r²SCAN+rVV10, 0.35 (39%) in optB88-vdW and 0.16 (18%) in RPBE. On average rev-vdW-DF2 put the 7 from the gas 0.56 eV (77%) too low, the 5 splittings on the surface 0.29 eV (31%) too low and the 3 recombinations 0.28 eV (22%) too high. In rev-vdW-DF2, 29 differences between them of over 0.2 eV (0.87 on average) were 58% off, and 86% had the right sign. So rev-vdW-DF2 missed our pass mark (0.2 eV and 25%, with differences under 50% off and 85% right in sign). RPBE met it. Trends between faces are barely tested. No measured case had a halogen, a precursor or a large ligand, or was on Mo or a silicide.", "A random 162 steps were searched again on PET-MAD alone, about three times as hard and from another seed. In rev-vdW-DF2 its top was over 0.1 eV lower (about 14% of a typical barrier) in 24, and that much higher in 11. Only 10 of the lower ones were converged saddles that lead to the products, and those were at most 0.5 eV lower.", "As a test of the program alone, VASP made r²SCAN+rVV10 single points on the same structures for 1099 steps of smaller fragments without spin. Its barriers differed from our DFT code's by a mean 0.004 eV (0.6% of their mean size), and by at most 0.03."], "outcome": "The top is a saddle that was converged on DFT's forces, with a negative curvature along its mode. DFT relaxations from its two sides gave the structures before and after it. Those could stop at 0.05 eV/Å, so either may be a shelf and no true minimum.", "top_above_the_reactants_eV": {"rev-vdW-DF2": 1.35, "r²SCAN+rVV10": 1.51, "optB88-vdW": 1.26, "RPBE": 1.28, "range": "0.25 eV, 19% of their mean size (0.25 eV without RPBE)"}, "reaction_energy_eV": {"rev-vdW-DF2": -0.25, "r²SCAN+rVV10": -0.25, "optB88-vdW": -0.3, "RPBE": -0.34, "range": "0.09 eV, 32% of their mean size (0.05 eV without RPBE)", "signs": "agree"}, "rates": {"about": "By transition-state theory, at kT/h over the highest in free energy of the top and the two sides, with no tunnelling, diffusion or count of equivalent paths. Where two fragments meet, a constant is per site, and is to be multiplied by both coverages. The adsorbate's atoms vibrate harmonically on a rigid slab, with imaginary modes and those under 50 cm⁻¹ raised to that, which understates the entropy of what is loosely bound.", "°C": [200, 300, 400], "forward": {"rev-vdW-DF2_zero_point_change_to_the_top_eV": -0.06, "rev-vdW-DF2_prefactor_over_the_top_at_300_°C_per_s": "1.4e+13", "log10_rate_constant_per_s": {"rev-vdW-DF2": [-0.7, 1.8, 3.5], "r²SCAN+rVV10": [-2.4, 0.4, 2.3], "optB88-vdW": [0.3, 2.6, 4.2], "RPBE": [0.0, 2.4, 4.0], "range": [2.7, 2.2, 1.9], "range_without_RPBE": [2.7, 2.2, 1.9]}}, "backward": {"rev-vdW-DF2_zero_point_change_to_the_top_eV": -0.11, "rev-vdW-DF2_prefactor_over_the_top_at_300_°C_per_s": "3.7e+12", "log10_rate_constant_per_s": {"rev-vdW-DF2": [-3.4, -0.6, 1.4], "r²SCAN+rVV10": [-5.1, -2.0, 0.2], "optB88-vdW": [-3.0, -0.2, 1.7], "RPBE": [-3.6, -0.7, 1.3], "range": [2.1, 1.8, 1.5], "range_without_RPBE": [2.1, 1.8, 1.5]}}}, "in_rev-vdW-DF2": {"apart": {"CH2CH*": "C to 3 Ru; H to 1 Ru (×2); C to 2 Ru", "O*": "O to 2 Ru", "CH2C*": "C to 3 Ru; C to 2 Ru", "OH*": "O to 2 Ru"}, "along_the_path": {"before": {"eV_against_the_top_on_the_structures_mesh": -0.74, "parting_C1–H2_Å": 1.1, "forming_H2–O6_Å": 2.83, "bonded": "C to 2 Ru (×2); H to 1 Ru; O to 2 Ru"}, "top": {"eV_against_the_top_on_the_structures_mesh": 0.0, "parting_C1–H2_Å": 1.32, "forming_H2–O6_Å": 1.39, "bonded": "C to 3 Ru; C to 1 Ru; O to 2 Ru"}, "after": {"eV_against_the_top_on_the_structures_mesh": -0.95, "parting_C1–H2_Å": 2.66, "forming_H2–O6_Å": 0.98, "bonded": "C to 3 Ru; C to 1 Ru; O to 2 Ru"}}, "at_the_top": {"bonds_to_the_slab_Å": {"C1–Ru(s)": [2.02, 2.17, 2.21], "C3–Ru(s)": [2.23], "O6–Ru(s)": [1.97, 2.02]}, "own_bonds_Å": {"C1–H2": 1.32, "C1–C3": 1.43, "C3–H4": 1.1, "C3–H5": 1.1}, "bader_charge_e": -1.15, "bader_charges_e": {"C1": -0.55, "H2": 0.35, "C3": -0.13, "H4": 0.05, "H5": 0.03, "O6": -0.9}, "work_function_eV": {"clean": 4.87, "with_it": 4.86}, "d_band_centre_of_the_bonded_atoms_when_clean_eV": -1.45, "largest_move_of_a_slab_atom_Å": 0.11, "wavenumbers_cm-1": "1257i 153 210 250 310 351 397 500 615 627 799 887 941 1047 1176 1399 2965 3038", "structure_Å": "C1 0.00 0.00 0.43; H2 1.23 -0.41 0.67; C3 -0.52 0.97 1.35; H4 0.14 1.77 1.72; H5 -1.31 0.68 2.05; O6 2.51 -0.83 1.06; Ru(s) 1.05 0.28 -1.45; Ru(s) -1.30 1.39 -0.69; Ru(s) -1.02 -1.33 -0.69; Ru(s) 3.37 0.51 -0.11; Ru(s) 3.55 -2.13 -0.07"}}, "run_times": ["a search for a fragment's poses with the learned potential PET-MAD (85 atoms): 174 s on 16 vCPUs (Intel Xeon).", "a search for a step's saddles with the learned potential PET-MAD (86 atoms): 1,767 s on 16 vCPUs (AMD EPYC).", "rev-vdW-DF2 search for a saddle and its ends in our DFT code, with the learned potential PET-MAD choosing the steps, 2 runs (86 atoms): 610 to 3,268 s each on 16 vCPUs (AMD EPYC, Intel Xeon).", "rev-vdW-DF2 relaxation of a slab in our DFT code (80 atoms): 45 s on 16 vCPUs (AMD EPYC).", "rev-vdW-DF2 single point on a slab in our DFT code, with a search for lower electronic states, 3 runs (80 to 86 atoms): 29 to 520 s each on 16 vCPUs (AMD EPYC, Intel Xeon).", "r²SCAN+rVV10 single point on a slab in our DFT code, with a search for lower electronic states, 2 runs (80 to 86 atoms): 156 to 271 s each on 16 vCPUs (AMD EPYC).", "optB88-vdW single point on a slab in our DFT code, with a search for lower electronic states, 2 runs (80 to 86 atoms): 54 to 61 s each on 16 vCPUs (AMD EPYC).", "RPBE single point on a slab in our DFT code, with a search for lower electronic states, 2 runs (80 to 86 atoms): 37 to 57 s each on 16 vCPUs (AMD EPYC).", "searches for saddles and their ends with a learned potential, and not DFT (86 atoms): 15 s on one shared H100.", "rev-vdW-DF2 force constants of an adsorbate by finite differences in our DFT code (86 atoms): 2,915 s on 16 vCPUs (Intel Xeon)."]}